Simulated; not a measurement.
{"formula": "K3B6O10Cl", "space_group": "R3m", "property": "relaxed structure and ground state", "method": {"name": "r²SCAN", "program": "dft", "in_general": "The crystal is relaxed with density functional theory in a plane-wave PAW code, using r²SCAN, a meta-GGA functional, with spin. DFT starts from a learned potential's guess (PET-MAD or PET-OMat) where that lies near the starting structure, and from the starting structure too where the guess goes far. A few collinear magnetic orders are tried wherever a moment survives, and the relaxation keeps the starting symmetry unless such an order lowers it. All this is at 0 K, for perfectly ordered crystals, without zero-point energy, spin–orbit coupling, a Hubbard U or long-range dispersion forces."}, "values": {"volume_Å3_per_atom": 12.98, "density_g_per_cm3": 2.42, "formation_energy_eV_per_atom": -2.561, "cohesive_energy_eV_per_atom": 6.03, "band_gap_eV": 6.11, "least_direct_gap_eV": 6.11, "magnetic_order": "none"}, "structure": {"cell": {"a": 10.073, "c": 8.86}, "sites": [["K", "9b", 0.1538, 0.8462, 0], ["B", "9b", 0.1506, 0.8494, 0.5538], ["B", "9b", 0.246, 0.754, 0.3354], ["O", "3a", 0, 0, 0.6601], ["O", "9b", 0.2228, 0.7772, 0.4925], ["O", "18c", 0.0994, 0.4319, 0.257], ["Cl", "3a", 0, 0, 0.2098]], "relaxed_in": "r²SCAN", "starting_structure": "a measured one from the Crystallography Open Database", "before_relaxation": {"space_group": "R3m", "cell": {"a": 10.062, "c": 8.836}, "sites": [["K", "9b", 0.1538, 0.8462, 0], ["B", "9b", 0.1508, 0.8492, 0.5546], ["B", "9b", 0.2459, 0.7541, 0.336], ["O", "3a", 0, 0, 0.6602], ["O", "9b", 0.2232, 0.7768, 0.4936], ["O", "18c", 0.0991, 0.4316, 0.2577], ["Cl", "3a", 0, 0, 0.2112]]}}, "measured": ["Measured at an unlisted temperature: a = 10.062 Å and c = 8.836 Å (Wu et al., Journal of the American Chemical Society, 2011; COD 4106144). The relaxed volume is 0.5% larger. In the measured cell, the relaxed fractional coordinates put every atom within 0.01 Å of its measured place."], "notes_on_the_results": {"notes": ["Relaxed K₃B₆O₁₀Cl: space group R3m, 20 atoms in the primitive cell, 12.98 Å³ per atom, 2.42 g/cm³", "Neighbours: K has 6 O (2 at 2.77, 2 at 2.78 and 2 at 2.85 Å) and 2 Cl at 3.26 and 3.32 Å. B1 has 3 O (2 at 1.36 and 1 at 1.37 Å). B2 has 4 O (1 at 1.45, 2 at 1.46 and 1 at 1.53 Å). O1 has 3 B at 1.53 Å. O2 and O3 have 2 B at 1.36 to 1.46 Å (125 to 130° apart) and 2 K at 2.77 to 2.85 Å. Cl has 6 K (3 at 3.26 and 3 at 3.32 Å). The shortest K–B distance is 3.13 Å.", "Formation energy: −2.561 eV per atom, from bcc K (space group Im-3m), α-rhombohedral B (space group R-3m), O₂ molecules and Cl₂ molecules.", "Magnetism: no moments survive from a start with parallel spins.", "Band gap (r²SCAN): 6.11 eV, direct, at Γ."]}, "run_times": {"this_calculation": ["r²SCAN single point, 2 runs (20 atoms): 14 s (54 k-points, spin-polarised) and 14 s (160 k-points) on 4 vCPUs (AMD EPYC).", "r²SCAN relaxation (20 atoms, 54 k-points, 5 steps): 5 s on 16 vCPUs (AMD EPYC).", "r²SCAN single point with band energies (20 atoms, 54 k-points, bands at 44 k-points): 6 s on 16 vCPUs (AMD EPYC).", "r²SCAN single point with band energies (20 atoms, 54 k-points, bands at 3 k-points): 7 s on 4 vCPUs (AMD EPYC).", "Together these used 5.3 vCPU-minutes."]}}